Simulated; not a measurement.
{"formula": "Ni12Al3Sn", "space_group": "P4/mmm", "property": "magnetocrystalline anisotropy and orbital moments", "method": {"name": "r²SCAN with spin–orbit coupling, in the projected form, by second variation, summed by tetrahedra, without the spins' canting", "program": "dft", "known_error": "On 20 ferromagnetic metals in our tests, given their measured structures and orders, it had the measured easy direction for 16 and the anisotropy constant within a factor of two for 10, but another order can reverse its sign. r²SCAN has no unique form for spins that can tilt. On 60 random magnets with small cells, in the DFT code but with smearing, older PAW data and coarser k-meshes, the spin–orbit part in its multicollinear form, which we trust less, differed from the projected form's by a median of 21%, and had the other sign for 6."}, "notes": ["These values belong to the calculated collinear order, which may well not be the real one, and another order would have others.", "The anisotropy is for 0 K, and includes the dipolar energy. We haven't tested the orbital moments against measurements.", "An element's sites are numbered as they come in the structure."], "caution": "Some of these results are doubtful; see the notes after them.", "structure": {"cell": {"a": 3.578, "c": 14.209}, "sites": [["Ni", "1a", 0, 0, 0], ["Ni", "1b", 0, 0, 0.5], ["Ni", "2g", 0, 0, 0.2443], ["Ni", "4i", 0, 0.5, 0.1219], ["Ni", "4i", 0, 0.5, 0.365], ["Al", "1c", 0.5, 0.5, 0], ["Al", "2h", 0.5, 0.5, 0.2435], ["Sn", "1d", 0.5, 0.5, 0.5]], "relaxed_in": "r²SCAN", "starting_structure": "a calculated one, made by putting other elements into a structure from the Materials Project or the Crystallography Open Database and relaxing it with the learned potential PET-OMat"}, "values": {"anisotropy_constant_MJ_per_m3": 0.03, "anisotropy_energy_meV_per_magnetic_atom": 0.003, "easy_axis": "c", "direction_is_clear_of_the_k_point_error": false, "spin_magnetisation_T": 0.2, "orbital_moments_μB": {"spins along c": {"Ni1": 0.019, "Ni2": 0.001, "Ni3": 0.02, "Ni4": 0.023, "Ni5": 0.018}, "spins along a": {"Ni1": 0.023, "Ni2": 0.004, "Ni3": 0.026, "Ni4": 0.02, "Ni5": 0.014}}}, "ground_state": {"method": "r²SCAN", "program": "dft", "energy_above_hull_meV_per_atom": 10, "magnetic_order": "ferromagnetic", "kind_of_order_is_decided_in_this_method": false}, "notes_on_the_results": {"notes": ["Spin–orbit coupling is added to the collinear state by second variation. In r²SCAN the spin moments within atomic spheres are Ni1 0.37, Ni2 0.06, Ni3 0.42, Ni4 0.37, Ni5 0.25, Al1 −0.04, Al2 −0.03 μB.", "The easy axis comes out as c. Spins at right angles to it, along a, cost 0.0030 meV per magnetic atom more, so K = 0.0295 MJ/m³, to within about 0.0237 from the k-points and how they are summed. K is too near its error, so which direction is easier isn't settled.", "In meV per magnetic atom, the energy along a less that along c is made of −0.0004 from spin–orbit coupling in second variation with smearing, +0.0036 from removing the smearing and −0.0001 from the dipolar fields between the atoms (without a sample's shape). Half the change in each element's spin–orbit energy is Ni +0.0018, Al −0.0001, Sn −0.0023. That splits what two elements cause together equally between them, and would add up to the first part if second order were exact. The shares leave out what removing the smearing adds, so they are at best a rough guide to which element causes the anisotropy.", "Orbital moments are means over a site's atoms, projected on orthogonalised (Löwdin) atomic orbitals, in second variation, and positive where parallel to the atom's spin.", "The anisotropy field 2|K|/M would be 0.378 T and the hardness 0.98, but no field, magnetic hardness or energy product is given as a value, since K's sign isn't settled.", "The elements' parts nearly cancel, so second variation may be far off a self-consistent result.", "The dipolar part is summed over the spin density of the run without spin–orbit coupling. It leaves out each atom's field on itself, taking an atom to be all the points that lie nearest to it.", "In its projected form, r²SCAN sees the spin density only along the direction that is being tested, so a tilt of the spins away from that direction has no exchange field. Symmetry lets the spins cant when they lie along some of these directions. The projected form leaves out the energy of that canting, which can exceed the whole anisotropy, and reverse its sign.", "By the DFT code's own check, second variation's spin–orbit part may be off even in sign, through terms of higher order in the coupling or too coarse a k-mesh.", "The finest k-mesh has 2,904 points. The directions' energies are summed on it by tetrahedra, which have no smearing but converge more slowly with the k-mesh. The density, the spin and orbital moments and the elements' shares have a Gaussian smearing of 0.1 eV. The PAW data and the cutoff, of 528 eV, are the defaults of the DFT code.", "The remaining notes are on the crystal's structure and ground state.", "The magnetic order is undecided, since the lowest states are too close to rank with confidence. DFT often gives a metal weak moments that the real one lacks, so this one's may not be real."]}, "run_times": {"this_property": ["r²SCAN single point (16 atoms, 363 k-points, spin-polarised): 25 s on 8 vCPUs (Intel Xeon).", "NumPy and SciPy, dipolar sum over the spin density: 6 s on 8 vCPUs (Intel Xeon).", "r²SCAN single point with force-theorem magnetic anisotropy, continued from the converged state (16 atoms, 363 k-points, 2,904-point k-mesh for the non-self-consistent bands, spin-polarised): 5.4 min on 8 vCPUs (Intel Xeon).", "Together these used 47 vCPU-minutes."]}}